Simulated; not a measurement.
{"material": "amorphous Ge₀.₉Ta₀.₁O₁.₇₆N₀.₂ on GaN", "family": "amorphous insulators on GaN and silicon carbide", "design": {"channel": "GaN", "host": "Ge", "guest": "Ta", "share": 0.1, "nitrogen": 0.1}, "what": "one periodic stack of amorphous Ge₀.₉Ta₀.₁O₁.₇₆N₀.₂ and GaN(0001), with two interfaces", "formula": "Ga120Ta4Ge36H18N128O79", "method": "Quenched from the melt with the learned potential PET-MAD, and partly relaxed in r²SCAN with the channel's inner planes held. The barriers use this stack's line-up, HSE06 edges for the channel, and dielectric-dependent PBE0 edges for the vibrating glass. The channel is two mirrored halves, whose backs are capped with hydrogen and face each other across a gap.", "check_against_measurements": {"summary": "Barriers for holes were compared with 18 photoemission values from three groups, mostly of simple oxides on GaN. A change of insulator within one group's values was 0.63 eV off, against 1.03 eV for predicting no change, but among the metal oxides alone it was hardly better than predicting no change. Barriers for electrons failed the same check (1.6 eV off, no better than no change), and oxynitrides, the interface's own dipole and the other properties are unchecked.", "properties": {"barrier for holes": {"bar": "missed, with an error in a change of 0.63 eV, where 0.5 was allowed and predicting no change gives 1.03", "least_change_taken_as_resolved": "0.65 eV"}}, "failed": {"barrier for electrons": "an error in a change of 1.63 eV, against a bar of 0.50 and 1.60 for predicting no change"}}, "caveats": ["By our own rule, a cell is partly crystallised if its cations' strongest Bragg peak is over half a perfect crystal's. Glassy ones have 0.15 to 0.4 of it, and some lie between.", "The hybrid's gaps of these glasses can miss those of real films by about 2 eV either way. Silica's is 9.9 eV against a measured 8.9 (Afanas'ev and Stesmans, 2000), and MgO's barriers on GaN are 2.3 eV for holes and 0.1 for electrons, against a measured 1.2 and 2.8 (Supardan and colleagues, 2019)."], "caution": "Some of these results are doubtful; see the notes after them.", "quench_ps": 13.8, "partly_crystallised": false, "strongest_bragg_peak_of_the_cations": 0.23, "barriers_ev": {"electrons": 0.868, "holes": 1.73}, "r2scan_gap_at_one_k_point_ev": 0.149, "largest_force_left_ev_angstrom": 0.191, "structure_from_learned_potential": {"lattice_angstrom": [[9.567, 5.524, 0.0], [-9.567, 5.524, 0.0], [0.0, 0.0, 48.202]], "sites_fractional": [["Ga", 0.0018, 0.5039, 0.5817], ["Ga", 0.1629, 0.8316, 0.5803], ["Ga", 0.0044, 0.0046, 0.5839], ["Ga", 0.1736, 0.3397, 0.5819], ["Ga", 0.3311, 0.6715, 0.5819], ["Ga", 0.3476, 0.1653, 0.5803], ["Ga", 0.5053, 0.5045, 0.5811], ["Ga", 0.6678, 0.845, 0.5836], ["Ga", 0.497, 0.0113, 0.5805], ["Ga", 0.6727, 0.3413, 0.582], ["Ga", 0.8328, 0.6709, 0.5812], ["Ga", 0.8411, 0.1732, 0.5813], ["N", 0.1647, 0.6678, 0.5674], ["N", 0.3264, 0.9942, 0.5663], ["N", 0.1755, 0.1693, 0.5711], ["N", 0.3394, 0.5064, 0.569], ["N", 0.4991, 0.8417, 0.5696], ["N", 0.5045, 0.3352, 0.5677], ["N", 0.6688, 0.6778, 0.5692], ["N", 0.8401, 0.0047, 0.5691], ["N", 0.672, 0.1721, 0.5689], ["N", 0.835, 0.5047, 0.5683], ["N", 0.9997, 0.8392, 0.5687], ["N", 0.0071, 0.3394, 0.5686], ["Ga", 0.1664, 0.6666, 0.5277], ["Ga", 0.3322, 0.9988, 0.5268], ["Ga", 0.1673, 0.1663, 0.5289], ["Ga", 0.3343, 0.501, 0.5283], ["Ga", 0.4999, 0.8342, 0.5287], ["Ga", 0.5009, 0.3337, 0.5276], ["Ga", 0.6673, 0.6688, 0.5285], ["Ga", 0.8343, 0.9998, 0.5286], ["Ga", 0.6676, 0.1676, 0.5282], ["Ga", 0.8336, 0.5005, 0.5281], ["Ga", 1.0, 0.8345, 0.5283], ["Ga", 0.001, 0.3344, 0.5282], ["N", 0.0, 0.5, 0.5149], ["N", 0.1667, 0.8333, 0.5149], ["N", 0.0, 0.0, 0.5149], ["N", 0.1667, 0.3333, 0.5149], ["N", 0.3333, 0.6667, 0.5149], ["N", 0.3333, 0.1667, 0.5149], ["N", 0.5, 0.5, 0.5149], ["N", 0.6667, 0.8333, 0.5149], ["N", 0.5, 0.0, 0.5149], ["N", 0.6667, 0.3333, 0.5149], ["N", 0.8333, 0.6667, 0.5149], ["N", 0.8333, 0.1667, 0.5149], ["Ga", 0.0, 0.5, 0.4743], ["Ga", 0.1667, 0.8333, 0.4743], ["Ga", 0.0, 0.0, 0.4743], ["Ga", 0.1667, 0.3333, 0.4743], ["Ga", 0.3333, 0.6667, 0.4743], ["Ga", 0.3333, 0.1667, 0.4743], ["Ga", 0.5, 0.5, 0.4743], ["Ga", 0.6667, 0.8333, 0.4743], ["Ga", 0.5, 0.0, 0.4743], ["Ga", 0.6667, 0.3333, 0.4743], ["Ga", 0.8333, 0.6667, 0.4743], ["Ga", 0.8333, 0.1667, 0.4743], ["N", 0.1667, 0.6667, 0.461], ["N", 0.3333, 1.0, 0.461], ["N", 0.1667, 0.1667, 0.461], ["N", 0.3333, 0.5, 0.461], ["N", 0.5, 0.8333, 0.461], ["N", 0.5, 0.3333, 0.461], ["N", 0.6667, 0.6667, 0.461], ["N", 0.8333, 1.0, 0.461], ["N", 0.6667, 0.1667, 0.461], ["N", 0.8333, 0.5, 0.461], ["N", 0.0, 0.8333, 0.461], ["N", 1.0, 0.3333, 0.461], ["Ga", 0.1667, 0.6667, 0.4204], ["Ga", 0.3333, 1.0, 0.4204], ["Ga", 0.1667, 0.1667, 0.4204], ["Ga", 0.3333, 0.5, 0.4204], ["Ga", 0.5, 0.8333, 0.4204], ["Ga", 0.5, 0.3333, 0.4204], ["Ga", 0.6667, 0.6667, 0.4204], ["Ga", 0.8333, 1.0, 0.4204], ["Ga", 0.6667, 0.1667, 0.4204], ["Ga", 0.8333, 0.5, 0.4204], ["Ga", 0.0, 0.8333, 0.4204], ["Ga", 1.0, 0.3333, 0.4204], ["N", 0.0, 0.5, 0.4072], ["N", 0.1667, 0.8333, 0.4072], ["N", 0.0, 0.0, 0.4072], ["N", 0.1667, 0.3333, 0.4072], ["N", 0.3333, 0.6667, 0.4072], ["N", 0.3333, 0.1667, 0.4072], ["N", 0.5, 0.5, 0.4072], ["N", 0.6667, 0.8333, 0.4072], ["N", 0.5, 0.0, 0.4072], ["N", 0.6667, 0.3333, 0.4072], ["N", 0.8333, 0.6667, 0.4072], ["N", 0.8333, 0.1667, 0.4072], ["Ga", 0.0, 0.5, 0.3666], ["Ga", 0.1667, 0.8333, 0.3666], ["Ga", 0.0, 0.0, 0.3666], ["Ga", 0.1667, 0.3333, 0.3666], ["Ga", 0.3333, 0.6667, 0.3666], ["Ga", 0.3333, 0.1667, 0.3666], ["Ga", 0.5, 0.5, 0.3666], ["Ga", 0.6667, 0.8333, 0.3666], ["Ga", 0.5, 0.0, 0.3666], ["Ga", 0.6667, 0.3333, 0.3666], ["Ga", 0.8333, 0.6667, 0.3666], ["Ga", 0.8333, 0.1667, 0.3666], ["N", 0.1667, 0.6667, 0.3533], ["N", 0.3333, 1.0, 0.3533], ["N", 0.1667, 0.1667, 0.3533], ["N", 0.3333, 0.5, 0.3533], ["N", 0.5, 0.8333, 0.3533], ["N", 0.5, 0.3333, 0.3533], ["N", 0.6667, 0.6667, 0.3533], ["N", 0.8333, 1.0, 0.3533], ["N", 0.6667, 0.1667, 0.3533], ["N", 0.8333, 0.5, 0.3533], ["N", 0.0, 0.8333, 0.3533], ["N", 1.0, 0.3333, 0.3533], ["H", 0.3333, 1.0, 0.3321], ["H", 0.1667, 0.1667, 0.3321], ["H", 0.3333, 0.5, 0.3321], ["H", 0.5, 0.8333, 0.3321], ["H", 0.6667, 0.6667, 0.3321], ["H", 0.6667, 0.1667, 0.3321], ["H", 0.8333, 0.5, 0.3321], ["H", 0.0, 0.8333, 0.3321], ["H", 1.0, 0.3333, 0.3321], ["Ga", 0.0053, 0.5036, 0.0004], ["Ga", 0.1671, 0.8393, 0.9976], ["Ga", 0.0013, 0.0006, 0.0018], ["Ga", 0.1647, 0.329, 0.0027], ["Ga", 0.3362, 0.6662, 0.9997], ["Ga", 0.3365, 0.1711, 0.0019], ["Ga", 0.4997, 0.4994, 0.003], ["Ga", 0.6691, 0.8348, 0.0072], ["Ga", 0.5028, 0.9981, 0.9992], ["Ga", 0.6692, 0.3359, 0.0001], ["Ga", 0.838, 0.669, 0.0025], ["Ga", 0.8379, 0.1734, 0.9974], ["N", 0.1732, 0.6746, 0.0117], ["N", 0.3376, 0.0017, 0.0119], ["N", 0.1672, 0.166, 0.0149], ["N", 0.3318, 0.4985, 0.0132], ["N", 0.4999, 0.8315, 0.0142], ["N", 0.5051, 0.3368, 0.0147], ["N", 0.6676, 0.6673, 0.0146], ["N", 0.8339, 0.0052, 0.0127], ["N", 0.6686, 0.1672, 0.0113], ["N", 0.8376, 0.5006, 0.0136], ["N", 0.0027, 0.8351, 0.0141], ["N", 0.0008, 0.334, 0.0138], ["Ga", 0.1673, 0.6683, 0.0532], ["Ga", 0.3335, 0.9995, 0.0533], ["Ga", 0.1671, 0.1667, 0.0549], ["Ga", 0.3328, 0.5001, 0.0544], ["Ga", 0.4982, 0.8332, 0.0549], ["Ga", 0.5011, 0.3332, 0.0547], ["Ga", 0.6671, 0.6657, 0.0554], ["Ga", 0.8353, 0.0031, 0.0544], ["Ga", 0.6672, 0.1668, 0.053], ["Ga", 0.8339, 0.4993, 0.0541], ["Ga", 0.0014, 0.8337, 0.0543], ["Ga", 0.9994, 0.3333, 0.0541], ["N", 0.0, 0.5, 0.0672], ["N", 0.1667, 0.8333, 0.0672], ["N", 0.0, 0.0, 0.0672], ["N", 0.1667, 0.3333, 0.0672], ["N", 0.3333, 0.6667, 0.0672], ["N", 0.3333, 0.1667, 0.0672], ["N", 0.5, 0.5, 0.0672], ["N", 0.6667, 0.8333, 0.0672], ["N", 0.5, 0.0, 0.0672], ["N", 0.6667, 0.3333, 0.0672], ["N", 0.8333, 0.6667, 0.0672], ["N", 0.8333, 0.1667, 0.0672], ["Ga", 0.0, 0.5, 0.1078], ["Ga", 0.1667, 0.8333, 0.1078], ["Ga", 0.0, 0.0, 0.1078], ["Ga", 0.1667, 0.3333, 0.1078], ["Ga", 0.3333, 0.6667, 0.1078], ["Ga", 0.3333, 0.1667, 0.1078], ["Ga", 0.5, 0.5, 0.1078], ["Ga", 0.6667, 0.8333, 0.1078], ["Ga", 0.5, 0.0, 0.1078], ["Ga", 0.6667, 0.3333, 0.1078], ["Ga", 0.8333, 0.6667, 0.1078], ["Ga", 0.8333, 0.1667, 0.1078], ["N", 0.1667, 0.6667, 0.121], ["N", 0.3333, 1.0, 0.121], ["N", 0.1667, 0.1667, 0.121], ["N", 0.3333, 0.5, 0.121], ["N", 0.5, 0.8333, 0.121], ["N", 0.5, 0.3333, 0.121], ["N", 0.6667, 0.6667, 0.121], ["N", 0.8333, 1.0, 0.121], ["N", 0.6667, 0.1667, 0.121], ["N", 0.8333, 0.5, 0.121], ["N", 0.0, 0.8333, 0.121], ["N", 1.0, 0.3333, 0.121], ["Ga", 0.1667, 0.6667, 0.1616], ["Ga", 0.3333, 1.0, 0.1616], ["Ga", 0.1667, 0.1667, 0.1616], ["Ga", 0.3333, 0.5, 0.1616], ["Ga", 0.5, 0.8333, 0.1616], ["Ga", 0.5, 0.3333, 0.1616], ["Ga", 0.6667, 0.6667, 0.1616], ["Ga", 0.8333, 1.0, 0.1616], ["Ga", 0.6667, 0.1667, 0.1616], ["Ga", 0.8333, 0.5, 0.1616], ["Ga", 0.0, 0.8333, 0.1616], ["Ga", 1.0, 0.3333, 0.1616], ["N", 0.0, 0.5, 0.1749], ["N", 0.1667, 0.8333, 0.1749], ["N", 0.0, 0.0, 0.1749], ["N", 0.1667, 0.3333, 0.1749], ["N", 0.3333, 0.6667, 0.1749], ["N", 0.3333, 0.1667, 0.1749], ["N", 0.5, 0.5, 0.1749], ["N", 0.6667, 0.8333, 0.1749], ["N", 0.5, 0.0, 0.1749], ["N", 0.6667, 0.3333, 0.1749], ["N", 0.8333, 0.6667, 0.1749], ["N", 0.8333, 0.1667, 0.1749], ["Ga", 0.0, 0.5, 0.2155], ["Ga", 0.1667, 0.8333, 0.2155], ["Ga", 0.0, 0.0, 0.2155], ["Ga", 0.1667, 0.3333, 0.2155], ["Ga", 0.3333, 0.6667, 0.2155], ["Ga", 0.3333, 0.1667, 0.2155], ["Ga", 0.5, 0.5, 0.2155], ["Ga", 0.6667, 0.8333, 0.2155], ["Ga", 0.5, 0.0, 0.2155], ["Ga", 0.6667, 0.3333, 0.2155], ["Ga", 0.8333, 0.6667, 0.2155], ["Ga", 0.8333, 0.1667, 0.2155], ["N", 0.1667, 0.6667, 0.2288], ["N", 0.3333, 1.0, 0.2288], ["N", 0.1667, 0.1667, 0.2288], ["N", 0.3333, 0.5, 0.2288], ["N", 0.5, 0.8333, 0.2288], ["N", 0.5, 0.3333, 0.2288], ["N", 0.6667, 0.6667, 0.2288], ["N", 0.8333, 1.0, 0.2288], ["N", 0.6667, 0.1667, 0.2288], ["N", 0.8333, 0.5, 0.2288], ["N", 0.0, 0.8333, 0.2288], ["N", 1.0, 0.3333, 0.2288], ["H", 0.3333, 1.0, 0.25], ["H", 0.1667, 0.1667, 0.25], ["H", 0.3333, 0.5, 0.25], ["H", 0.5, 0.8333, 0.25], ["H", 0.6667, 0.6667, 0.25], ["H", 0.6667, 0.1667, 0.25], ["H", 0.8333, 0.5, 0.25], ["H", 0.0, 0.8333, 0.25], ["H", 1.0, 0.3333, 0.25], ["Ta", 0.8415, 0.8776, 0.806], ["N", 0.7356, 0.5508, 0.6648], ["O", 0.2987, 0.813, 0.6606], ["N", 0.6158, 0.4389, 0.8635], ["O", 0.0846, 0.4106, 0.914], ["N", 0.0898, 0.7603, 0.8661], ["Ta", 0.6028, 0.9694, 0.7689], ["Ge", 0.3064, 0.8424, 0.6954], ["O", 0.393, 0.9932, 0.8676], ["Ge", 0.0792, 0.404, 0.8776], ["Ge", 0.7365, 0.0386, 0.6383], ["O", 0.167, 0.5236, 0.6633], ["O", 0.4203, 0.0206, 0.7], ["O", 0.0168, 0.9833, 0.6244], ["O", 0.4273, 0.8661, 0.7867], ["N", 0.9607, 0.8593, 0.6713], ["O", 0.0616, 0.4948, 0.7197], ["Ge", 0.9862, 0.0306, 0.6606], ["Ge", 0.1224, 0.8634, 0.7425], ["O", 0.1558, 0.3213, 0.962], ["Ge", 0.1393, 0.9081, 0.8447], ["O", 0.7086, 0.7791, 0.8862], ["Ge", 0.0687, 0.9318, 0.9422], ["Ge", 0.0313, 0.6174, 0.8446], ["Ge", 0.3408, 0.6414, 0.8368], ["O", 0.7193, 0.3523, 0.6216], ["O", 0.5219, 0.5209, 0.9632], ["Ta", 0.2314, 0.402, 0.6557], ["O", 0.2787, 0.5556, 0.7572], ["O", 0.9467, 0.8284, 0.917], ["O", 0.8297, 0.0288, 0.6669], ["Ge", 0.2377, 0.2329, 0.9428], ["N", 0.5387, 0.4721, 0.8607], ["O", 0.9926, 0.8844, 0.8245], ["O", 0.7011, 0.8339, 0.9417], ["Ge", 0.175, 0.665, 0.6404], ["O", 0.4982, 0.2813, 0.658], ["Ge", 0.5298, 0.9636, 0.8682], ["O", 0.2983, 0.6563, 0.6186], ["O", 0.7237, 0.9599, 0.7982], ["O", 0.4607, 0.1207, 0.6095], ["O", 0.6994, 0.7194, 0.8262], ["O", 0.1581, 0.8267, 0.6191], ["O", 0.3862, 0.6653, 0.9615], ["O", 0.0293, 0.0666, 0.7878], ["O", 0.6095, 0.8348, 0.7471], ["O", 0.1475, 0.8138, 0.7102], ["Ge", 0.3632, 0.1325, 0.8821], ["Ge", 0.4158, 0.11, 0.7303], ["Ge", 0.679, 0.5121, 0.9512], ["O", 0.6775, 0.5692, 0.9175], ["O", 0.8616, 0.1759, 0.6187], ["O", 0.8677, 0.6728, 0.6188], ["Ge", 0.8613, 0.5067, 0.6435], ["O", 0.9718, 0.4567, 0.8615], ["Ge", 0.9038, 0.4594, 0.7042], ["O", 0.2852, 0.3238, 0.7817], ["O", 0.1023, 0.2272, 0.735], ["O", 0.8217, 0.9665, 0.8461], ["O", 0.1577, 0.8626, 0.9596], ["O", 0.551, 0.0604, 0.7441], ["O", 0.6138, 0.0827, 0.6516], ["O", 0.1933, 0.3452, 0.6198], ["O", 0.4552, 0.6691, 0.9136], ["Ge", 0.0141, 0.3527, 0.9473], ["O", 0.4032, 0.5766, 0.811], ["O", 0.0203, 0.6656, 0.6585], ["Ge", 0.6634, 0.7988, 0.8536], ["O", 0.5669, 0.9531, 0.9039], ["O", 0.8883, 0.6071, 0.7131], ["O", 0.3301, 0.3823, 0.9214], ["O", 0.6651, 0.3585, 0.9617], ["Ge", 0.8302, 0.6923, 0.6896], ["O", 0.8657, 0.2035, 0.9589], ["Ge", 0.2529, 0.8208, 0.794], ["O", 0.3481, 0.7255, 0.7126], ["Ge", 0.8502, 0.1388, 0.8478], ["O", 0.0103, 0.9369, 0.7363], ["N", 0.4982, 0.799, 0.8513], ["O", 0.213, 0.6755, 0.8206], ["Ta", 0.5377, 0.844, 0.9351], ["N", 0.1289, 0.2044, 0.6725], ["O", 0.8582, 0.1159, 0.7574], ["Ge", 0.9557, 0.559, 0.7807], ["O", 0.0379, 0.5028, 0.9631], ["O", 0.0065, 0.0138, 0.9642], ["O", 0.7858, 0.3144, 0.7246], ["O", 0.5374, 0.5568, 0.7607], ["O", 0.8182, 0.6639, 0.9647], ["O", 0.9996, 0.4238, 0.7771], ["Ge", 0.3767, 0.5052, 0.7771], ["O", 0.5214, 0.9521, 0.9627], ["Ge", 0.4046, 0.5413, 0.9389], ["Ge", 0.1926, 0.2025, 0.8089], ["O", 0.5673, 0.4873, 0.6147], ["O", 0.2464, 0.5105, 0.8623], ["O", 0.426, 0.489, 0.6601], ["O", 0.9221, 0.5722, 0.8158], ["O", 0.3126, 0.1751, 0.7133], ["O", 0.2575, 0.9482, 0.8157], ["O", 0.2855, 0.9954, 0.7555], ["O", 0.2776, 0.4323, 0.7038], ["Ge", 0.5712, 0.2023, 0.6385], ["O", 0.7172, 0.7175, 0.7124], ["O", 0.8664, 0.394, 0.6705], ["O", 0.5244, 0.2762, 0.7466], ["O", 0.8066, 0.7829, 0.7718], ["N", 0.0996, 0.7342, 0.7704], ["O", 0.7873, 0.4891, 0.767], ["Ge", 0.998, 0.0744, 0.7522], ["O", 0.6841, 0.1131, 0.8558], ["O", 0.711, 0.2082, 0.7816], ["O", 0.3484, 0.2199, 0.9657], ["O", 0.1721, 0.0864, 0.9213], ["O", 0.6587, 0.8798, 0.6206], ["O", 0.2051, 0.0664, 0.8625], ["Ge", 0.2099, 0.245, 0.7069], ["Ge", 0.2376, 0.5509, 0.7217], ["Ge", 0.6693, 0.7134, 0.7466], ["O", 0.986, 0.2219, 0.8719], ["Ge", 0.0091, 0.809, 0.638], ["O", 0.9353, 0.2282, 0.8172], ["Ge", 0.7686, 0.7545, 0.9174], ["Ge", 0.6935, 0.3166, 0.7535], ["O", 0.0043, 0.5194, 0.62], ["Ge", 0.8874, 0.2472, 0.7835], ["Ge", 0.5637, 0.4637, 0.65]]}, "structure_after_r2scan": {"lattice_angstrom": [[9.567, 5.524, 0.0], [-9.567, 5.524, 0.0], [0.0, 0.0, 48.202]], "sites_fractional": [["Ga", 0.9982, 0.5001, 0.5817], ["Ga", 0.1594, 0.8287, 0.5807], ["Ga", 0.0002, 0.0001, 0.584], ["Ga", 0.1708, 0.3362, 0.5823], ["Ga", 0.3267, 0.6669, 0.5824], ["Ga", 0.3446, 0.1629, 0.5807], ["Ga", 0.5013, 0.5, 0.5812], ["Ga", 0.6636, 0.841, 0.5835], ["Ga", 0.4928, 0.0072, 0.5804], ["Ga", 0.6687, 0.336, 0.5816], ["Ga", 0.8306, 0.6669, 0.5807], ["Ga", 0.837, 0.1691, 0.5816], ["N", 0.1611, 0.665, 0.5676], ["N", 0.3227, 0.9914, 0.5663], ["N", 0.1719, 0.1657, 0.5713], ["N", 0.3357, 0.5029, 0.5691], ["N", 0.4946, 0.8373, 0.5697], ["N", 0.5022, 0.3323, 0.5675], ["N", 0.6652, 0.6731, 0.5696], ["N", 0.8366, 0.0011, 0.5692], ["N", 0.6682, 0.1679, 0.5688], ["N", 0.8318, 0.5004, 0.5681], ["N", 0.9965, 0.8357, 0.5686], ["N", 0.0039, 0.3354, 0.569], ["Ga", 0.1661, 0.6665, 0.5279], ["Ga", 0.3317, 0.9985, 0.5268], ["Ga", 0.167, 0.166, 0.5291], ["Ga", 0.3337, 0.5007, 0.5285], ["Ga", 0.499, 0.8335, 0.5287], ["Ga", 0.5006, 0.3333, 0.5276], ["Ga", 0.6665, 0.6682, 0.5286], ["Ga", 0.834, 0.9996, 0.5287], ["Ga", 0.6672, 0.1671, 0.5281], ["Ga", 0.8334, 0.4999, 0.5279], ["Ga", 0.9998, 0.8343, 0.5282], ["Ga", 0.0007, 0.334, 0.5284], ["N", 0.0, 0.5, 0.5149], ["N", 0.1667, 0.8333, 0.5149], ["N", 0.0, 0.0, 0.5149], ["N", 0.1667, 0.3333, 0.5149], ["N", 0.3333, 0.6667, 0.5149], ["N", 0.3333, 0.1667, 0.5149], ["N", 0.5, 0.5, 0.5149], ["N", 0.6667, 0.8333, 0.5149], ["N", 0.5, 0.0, 0.5149], ["N", 0.6667, 0.3333, 0.5149], ["N", 0.8333, 0.6667, 0.5149], ["N", 0.8333, 0.1667, 0.5149], ["Ga", 0.0, 0.5, 0.4743], ["Ga", 0.1667, 0.8333, 0.4743], ["Ga", 0.0, 0.0, 0.4743], ["Ga", 0.1667, 0.3333, 0.4743], ["Ga", 0.3333, 0.6667, 0.4743], ["Ga", 0.3333, 0.1667, 0.4743], ["Ga", 0.5, 0.5, 0.4743], ["Ga", 0.6667, 0.8333, 0.4743], ["Ga", 0.5, 0.0, 0.4743], ["Ga", 0.6667, 0.3333, 0.4743], ["Ga", 0.8333, 0.6667, 0.4743], ["Ga", 0.8333, 0.1667, 0.4743], ["N", 0.1667, 0.6667, 0.461], ["N", 0.3333, 1.0, 0.461], ["N", 0.1667, 0.1667, 0.461], ["N", 0.3333, 0.5, 0.461], ["N", 0.5, 0.8333, 0.461], ["N", 0.5, 0.3333, 0.461], ["N", 0.6667, 0.6667, 0.461], ["N", 0.8333, 1.0, 0.461], ["N", 0.6667, 0.1667, 0.461], ["N", 0.8333, 0.5, 0.461], ["N", 0.0, 0.8333, 0.461], ["N", 1.0, 0.3333, 0.461], ["Ga", 0.1667, 0.6667, 0.4204], ["Ga", 0.3333, 1.0, 0.4204], ["Ga", 0.1667, 0.1667, 0.4204], ["Ga", 0.3333, 0.5, 0.4204], ["Ga", 0.5, 0.8333, 0.4204], ["Ga", 0.5, 0.3333, 0.4204], ["Ga", 0.6667, 0.6667, 0.4204], ["Ga", 0.8333, 1.0, 0.4204], ["Ga", 0.6667, 0.1667, 0.4204], ["Ga", 0.8333, 0.5, 0.4204], ["Ga", 0.0, 0.8333, 0.4204], ["Ga", 1.0, 0.3333, 0.4204], ["N", 0.0, 0.5, 0.4072], ["N", 0.1667, 0.8333, 0.4072], ["N", 0.0, 0.0, 0.4072], ["N", 0.1667, 0.3333, 0.4072], ["N", 0.3333, 0.6667, 0.4072], ["N", 0.3333, 0.1667, 0.4072], ["N", 0.5, 0.5, 0.4072], ["N", 0.6667, 0.8333, 0.4072], ["N", 0.5, 0.0, 0.4072], ["N", 0.6667, 0.3333, 0.4072], ["N", 0.8333, 0.6667, 0.4072], ["N", 0.8333, 0.1667, 0.4072], ["Ga", 0.0, 0.5, 0.3666], ["Ga", 0.1667, 0.8333, 0.3666], ["Ga", 0.0, 0.0, 0.3666], ["Ga", 0.1667, 0.3333, 0.3666], ["Ga", 0.3333, 0.6667, 0.3666], ["Ga", 0.3333, 0.1667, 0.3666], ["Ga", 0.5, 0.5, 0.3666], ["Ga", 0.6667, 0.8333, 0.3666], ["Ga", 0.5, 0.0, 0.3666], ["Ga", 0.6667, 0.3333, 0.3666], ["Ga", 0.8333, 0.6667, 0.3666], ["Ga", 0.8333, 0.1667, 0.3666], ["N", 0.1667, 0.6667, 0.3533], ["N", 0.3333, 1.0, 0.3533], ["N", 0.1667, 0.1667, 0.3533], ["N", 0.3333, 0.5, 0.3533], ["N", 0.5, 0.8333, 0.3533], ["N", 0.5, 0.3333, 0.3533], ["N", 0.6667, 0.6667, 0.3533], ["N", 0.8333, 1.0, 0.3533], ["N", 0.6667, 0.1667, 0.3533], ["N", 0.8333, 0.5, 0.3533], ["N", 0.0, 0.8333, 0.3533], ["N", 1.0, 0.3333, 0.3533], ["H", 0.3333, 1.0, 0.3321], ["H", 0.1667, 0.1667, 0.3321], ["H", 0.3333, 0.5, 0.3321], ["H", 0.5, 0.8333, 0.3321], ["H", 0.6667, 0.6667, 0.3321], ["H", 0.6667, 0.1667, 0.3321], ["H", 0.8333, 0.5, 0.3321], ["H", 0.0, 0.8333, 0.3321], ["H", 1.0, 0.3333, 0.3321], ["Ga", 1.0, 0.5015, 0.9999], ["Ga", 0.1641, 0.8314, 0.9982], ["Ga", 0.0074, 0.0052, 0.9988], ["Ga", 0.1672, 0.3363, 0.0031], ["Ga", 0.3354, 0.6656, 0.0016], ["Ga", 0.3387, 0.168, 0.002], ["Ga", 0.4973, 0.4978, 0.0035], ["Ga", 0.6679, 0.8326, 0.0018], ["Ga", 0.4991, 0.992, 0.9986], ["Ga", 0.6674, 0.332, 0.0001], ["Ga", 0.8314, 0.6658, 0.0006], ["Ga", 0.8379, 0.1699, 0.9976], ["N", 0.1683, 0.6683, 0.0125], ["N", 0.3338, 0.9958, 0.0121], ["N", 0.1695, 0.169, 0.0134], ["N", 0.3332, 0.4992, 0.0152], ["N", 0.5018, 0.8311, 0.0146], ["N", 0.5037, 0.3342, 0.0148], ["N", 0.6653, 0.6661, 0.0141], ["N", 0.8377, 0.0022, 0.0111], ["N", 0.6668, 0.1628, 0.011], ["N", 0.8339, 0.5004, 0.0134], ["N", 0.9991, 0.8349, 0.0122], ["N", 0.9992, 0.3339, 0.0139], ["Ga", 0.1666, 0.6671, 0.0535], ["Ga", 0.3334, 0.9983, 0.0533], ["Ga", 0.1667, 0.1667, 0.0543], ["Ga", 0.3333, 0.5002, 0.0552], ["Ga", 0.5002, 0.8334, 0.0546], ["Ga", 0.501, 0.3333, 0.0547], ["Ga", 0.6669, 0.667, 0.0547], ["Ga", 0.8346, 0.0012, 0.0534], ["Ga", 0.6667, 0.1658, 0.0529], ["Ga", 0.8334, 0.5, 0.0538], ["Ga", 0.0001, 0.8337, 0.0534], ["Ga", 0.999, 0.3333, 0.0542], ["N", 0.0, 0.5, 0.0672], ["N", 0.1667, 0.8333, 0.0672], ["N", 0.0, 0.0, 0.0672], ["N", 0.1667, 0.3333, 0.0672], ["N", 0.3333, 0.6667, 0.0672], ["N", 0.3333, 0.1667, 0.0672], ["N", 0.5, 0.5, 0.0672], ["N", 0.6667, 0.8333, 0.0672], ["N", 0.5, 0.0, 0.0672], ["N", 0.6667, 0.3333, 0.0672], ["N", 0.8333, 0.6667, 0.0672], ["N", 0.8333, 0.1667, 0.0672], ["Ga", 0.0, 0.5, 0.1078], ["Ga", 0.1667, 0.8333, 0.1078], ["Ga", 0.0, 0.0, 0.1078], ["Ga", 0.1667, 0.3333, 0.1078], ["Ga", 0.3333, 0.6667, 0.1078], ["Ga", 0.3333, 0.1667, 0.1078], ["Ga", 0.5, 0.5, 0.1078], ["Ga", 0.6667, 0.8333, 0.1078], ["Ga", 0.5, 0.0, 0.1078], ["Ga", 0.6667, 0.3333, 0.1078], ["Ga", 0.8333, 0.6667, 0.1078], ["Ga", 0.8333, 0.1667, 0.1078], ["N", 0.1667, 0.6667, 0.121], ["N", 0.3333, 1.0, 0.121], ["N", 0.1667, 0.1667, 0.121], ["N", 0.3333, 0.5, 0.121], ["N", 0.5, 0.8333, 0.121], ["N", 0.5, 0.3333, 0.121], ["N", 0.6667, 0.6667, 0.121], ["N", 0.8333, 1.0, 0.121], ["N", 0.6667, 0.1667, 0.121], ["N", 0.8333, 0.5, 0.121], ["N", 0.0, 0.8333, 0.121], ["N", 1.0, 0.3333, 0.121], ["Ga", 0.1667, 0.6667, 0.1616], ["Ga", 0.3333, 1.0, 0.1616], ["Ga", 0.1667, 0.1667, 0.1616], ["Ga", 0.3333, 0.5, 0.1616], ["Ga", 0.5, 0.8333, 0.1616], ["Ga", 0.5, 0.3333, 0.1616], ["Ga", 0.6667, 0.6667, 0.1616], ["Ga", 0.8333, 1.0, 0.1616], ["Ga", 0.6667, 0.1667, 0.1616], ["Ga", 0.8333, 0.5, 0.1616], ["Ga", 0.0, 0.8333, 0.1616], ["Ga", 1.0, 0.3333, 0.1616], ["N", 0.0, 0.5, 0.1749], ["N", 0.1667, 0.8333, 0.1749], ["N", 0.0, 0.0, 0.1749], ["N", 0.1667, 0.3333, 0.1749], ["N", 0.3333, 0.6667, 0.1749], ["N", 0.3333, 0.1667, 0.1749], ["N", 0.5, 0.5, 0.1749], ["N", 0.6667, 0.8333, 0.1749], ["N", 0.5, 0.0, 0.1749], ["N", 0.6667, 0.3333, 0.1749], ["N", 0.8333, 0.6667, 0.1749], ["N", 0.8333, 0.1667, 0.1749], ["Ga", 0.0, 0.5, 0.2155], ["Ga", 0.1667, 0.8333, 0.2155], ["Ga", 0.0, 0.0, 0.2155], ["Ga", 0.1667, 0.3333, 0.2155], ["Ga", 0.3333, 0.6667, 0.2155], ["Ga", 0.3333, 0.1667, 0.2155], ["Ga", 0.5, 0.5, 0.2155], ["Ga", 0.6667, 0.8333, 0.2155], ["Ga", 0.5, 0.0, 0.2155], ["Ga", 0.6667, 0.3333, 0.2155], ["Ga", 0.8333, 0.6667, 0.2155], ["Ga", 0.8333, 0.1667, 0.2155], ["N", 0.1667, 0.6667, 0.2288], ["N", 0.3333, 1.0, 0.2288], ["N", 0.1667, 0.1667, 0.2288], ["N", 0.3333, 0.5, 0.2288], ["N", 0.5, 0.8333, 0.2288], ["N", 0.5, 0.3333, 0.2288], ["N", 0.6667, 0.6667, 0.2288], ["N", 0.8333, 1.0, 0.2288], ["N", 0.6667, 0.1667, 0.2288], ["N", 0.8333, 0.5, 0.2288], ["N", 0.0, 0.8333, 0.2288], ["N", 1.0, 0.3333, 0.2288], ["H", 0.3333, 1.0, 0.25], ["H", 0.1667, 0.1667, 0.25], ["H", 0.3333, 0.5, 0.25], ["H", 0.5, 0.8333, 0.25], ["H", 0.6667, 0.6667, 0.25], ["H", 0.6667, 0.1667, 0.25], ["H", 0.8333, 0.5, 0.25], ["H", 0.0, 0.8333, 0.25], ["H", 1.0, 0.3333, 0.25], ["Ta", 0.794, 0.8374, 0.8079], ["N", 0.718, 0.5419, 0.664], ["O", 0.2793, 0.7959, 0.661], ["N", 0.6379, 0.4052, 0.8568], ["O", 0.0751, 0.3973, 0.914], ["N", 0.0449, 0.7304, 0.8663], ["Ta", 0.5642, 0.9358, 0.7693], ["Ge", 0.2792, 0.8209, 0.696], ["O", 0.3461, 0.9528, 0.8682], ["Ge", 0.0496, 0.3723, 0.8781], ["Ge", 0.7238, 0.031, 0.6386], ["O", 0.1473, 0.5057, 0.6636], ["O", 0.3821, 0.0015, 0.7001], ["O", 0.0007, 0.9697, 0.6246], ["O", 0.3916, 0.8328, 0.7882], ["N", 0.9392, 0.8428, 0.6714], ["O", 0.026, 0.4687, 0.7204], ["Ge", 0.9686, 0.015, 0.6607], ["Ge", 0.0856, 0.8265, 0.7437], ["O", 0.1765, 0.3725, 0.9635], ["Ge", 0.0997, 0.8782, 0.8446], ["O", 0.6736, 0.7638, 0.8912], ["Ge", 0.066, 0.8899, 0.9387], ["Ge", 0.9947, 0.5854, 0.8458], ["Ge", 0.3073, 0.6046, 0.8367], ["O", 0.7052, 0.3465, 0.6215], ["O", 0.4878, 0.4851, 0.9636], ["Ta", 0.2143, 0.3852, 0.6567], ["O", 0.2441, 0.5345, 0.7578], ["O", 0.9236, 0.8195, 0.9166], ["O", 0.814, 0.0169, 0.6671], ["Ge", 0.2369, 0.1687, 0.9412], ["N", 0.5541, 0.4308, 0.8571], ["O", 0.9542, 0.8528, 0.8235], ["O", 0.6715, 0.8053, 0.9452], ["Ge", 0.1586, 0.6479, 0.6408], ["O", 0.4841, 0.2686, 0.659], ["Ge", 0.4806, 0.9193, 0.8704], ["O", 0.2832, 0.6424, 0.6187], ["O", 0.68, 0.922, 0.7997], ["O", 0.4541, 0.1151, 0.6095], ["O", 0.6613, 0.6836, 0.8294], ["O", 0.1437, 0.816, 0.6193], ["O", 0.3653, 0.6479, 0.9644], ["O", 0.9946, 0.0421, 0.7873], ["O", 0.5707, 0.801, 0.7475], ["O", 0.1182, 0.7843, 0.711], ["Ge", 0.3299, 0.1064, 0.8794], ["Ge", 0.3768, 0.0789, 0.7321], ["Ge", 0.6474, 0.4838, 0.9507], ["O", 0.6572, 0.5433, 0.9169], ["O", 0.8491, 0.1692, 0.6191], ["O", 0.8538, 0.6608, 0.6185], ["Ge", 0.8447, 0.497, 0.6434], ["O", 0.9427, 0.4297, 0.8637], ["Ge", 0.8705, 0.4368, 0.7045], ["O", 0.2401, 0.2923, 0.7778], ["O", 0.0364, 0.1785, 0.731], ["O", 0.7826, 0.9314, 0.8477], ["O", 0.1269, 0.8087, 0.9602], ["O", 0.5047, 0.0174, 0.7441], ["O", 0.6006, 0.0736, 0.652], ["O", 0.1857, 0.3355, 0.6204], ["O", 0.4072, 0.6146, 0.9178], ["Ge", 0.0104, 0.3538, 0.948], ["O", 0.37, 0.5426, 0.8101], ["O", 0.0034, 0.6522, 0.6585], ["Ge", 0.6266, 0.7638, 0.8575], ["O", 0.5079, 0.8981, 0.9055], ["O", 0.8584, 0.5864, 0.7136], ["O", 0.292, 0.324, 0.9227], ["O", 0.658, 0.3429, 0.9617], ["Ge", 0.8071, 0.6775, 0.6901], ["O", 0.8833, 0.1908, 0.9597], ["Ge", 0.2167, 0.7848, 0.7954], ["O", 0.3173, 0.6995, 0.7123], ["Ge", 0.8065, 0.1018, 0.8506], ["O", 0.9702, 0.8952, 0.7375], ["N", 0.4597, 0.7601, 0.8526], ["O", 0.1775, 0.641, 0.8216], ["Ta", 0.4981, 0.7986, 0.9377], ["N", 0.1131, 0.1858, 0.6721], ["O", 0.8117, 0.0748, 0.7587], ["Ge", 0.9234, 0.5223, 0.7816], ["O", 0.9974, 0.49, 0.9619], ["O", 0.0638, 0.0335, 0.9591], ["O", 0.7461, 0.2884, 0.7232], ["O", 0.4968, 0.5215, 0.7584], ["O", 0.7862, 0.6456, 0.963], ["O", 0.9609, 0.3827, 0.7776], ["Ge", 0.3397, 0.4749, 0.7761], ["O", 0.4994, 0.9291, 0.9626], ["Ge", 0.341, 0.4821, 0.943], ["Ge", 0.1629, 0.1725, 0.8062], ["O", 0.5276, 0.4632, 0.6162], ["O", 0.2116, 0.4644, 0.8603], ["O", 0.4071, 0.4723, 0.6639], ["O", 0.8866, 0.5313, 0.8166], ["O", 0.2726, 0.1504, 0.718], ["O", 0.2182, 0.914, 0.8158], ["O", 0.2469, 0.9617, 0.7568], ["O", 0.2407, 0.4053, 0.7056], ["Ge", 0.5604, 0.195, 0.639], ["O", 0.6886, 0.6972, 0.7123], ["O", 0.8421, 0.3796, 0.6701], ["O", 0.4898, 0.2426, 0.7485], ["O", 0.761, 0.745, 0.7733], ["N", 0.0656, 0.6974, 0.7712], ["O", 0.7564, 0.4587, 0.7672], ["Ge", 0.952, 0.0338, 0.7518], ["O", 0.6393, 0.07, 0.8592], ["O", 0.6714, 0.1738, 0.781], ["O", 0.359, 0.1849, 0.9646], ["O", 0.2045, 0.0266, 0.9183], ["O", 0.6482, 0.8743, 0.6203], ["O", 0.1672, 0.0404, 0.8606], ["Ge", 0.1733, 0.2188, 0.7081], ["Ge", 0.2026, 0.5278, 0.7223], ["Ge", 0.6321, 0.6814, 0.7464], ["O", 0.944, 0.1893, 0.8743], ["Ge", 0.9942, 0.7957, 0.6384], ["O", 0.8841, 0.1918, 0.8197], ["Ge", 0.7428, 0.7287, 0.921], ["Ge", 0.6613, 0.2879, 0.7536], ["O", 0.9908, 0.5085, 0.6201], ["Ge", 0.8459, 0.2071, 0.7852], ["Ge", 0.5432, 0.4502, 0.6512]]}, "definitions": "The barrier for holes is the channel's valence edge less the insulator's, and that for electrons is the insulator's conduction edge less the channel's. By our own rule, the glass's valence edge passes over one filled level for every 20 anions, which in oxides usually puts it 0.2 to 0.7 eV under the highest, and with nitrogen can put it further. Its conduction edge passes over up to as many empty levels that are spread over fewer than ten atoms.", "notes_on_the_results": {"known_limit": "Against 12 measured cases on GaN and SiC, ten of this method's conduction edges were within about 0.8 eV, as often high as low. MgO's was about 3 eV too low, and that of an oxide of Al and Ti 1.5 eV too high. So a change in the barrier for electrons between insulators was no better than predicting none. "}, "run_times": ["r²SCAN and HSE06 on the channel's crystal (4 atoms): 11 s on 16 vCPUs (Intel Xeon).", "melt, quench and vibrations of the glass with PET-MAD, 6 runs (115 atoms): 1,172 to 1,412 s each on 4 vCPUs (Intel Xeon).", "r²SCAN relaxation of the glass in the DFT code, 6 runs (115 atoms): 197 to 1,191 s each on 16 vCPUs (AMD EPYC, Intel Xeon).", "levels of the glass in the DFT code, once with HSE06 and twice with dielectric-dependent PBE0, 6 runs (115 atoms): 576 to 759 s each on 16 vCPUs (Intel Xeon).", "melt and quench of the insulator on the channel with PET-MAD, 10 runs (295 atoms): 1,053 to 1,930 s each on 16 vCPUs (AMD EPYC, Intel Xeon).", "r²SCAN relaxation of the stack in the DFT code, 10 runs (385 atoms): 405 to 1,532 s each on 16 vCPUs (AMD EPYC, Intel Xeon)."]}